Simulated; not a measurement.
{"formula": "C15H11BF2N2", "space_group": "C2/c", "property": "Bader charges", "method": {"name": "r²SCAN+rVV10, with Bader's analysis of the density", "program": "our DFT code", "known_error": "In our tests on over 100 crystals, our DFT code's and VASP's mean charges of an element differed by 0.01 e in the median, and by about 0.3 e at most, in perchlorates, where our DFT code's match a calculation with all the electrons."}, "notes": ["Sites are numbered by element in the order of the structure's list, and are given only where an element's atoms differ by 0.05 e or more.", "A Bader charge is not an oxidation state: in a salt it's usually smaller, and in an alloy it also counts how the atoms share the space.", "Our own script averages the atoms' charges, and gives any maximum of the density on a bond between two like atoms of a non-metal or metalloid to those atoms."], "caution": "The crystal's structure or ground state is in some doubt; see the notes after the results.", "structure": {"cell": {"a": 6.16, "b": 20.324, "c": 9.887, "beta": 102.11}, "sites": [["C", "4e", 0, 0.0184, 0.25], ["C", "4e", 0, 0.1558, 0.25], ["C", "4e", 0, 0.9458, 0.25], ["C", "8f", 0.0226, 0.3796, 0.4389], ["C", "8f", 0.1046, 0.4341, 0.1103], ["C", "8f", 0.1092, 0.3243, 0.1062], ["C", "8f", 0.1598, 0.0533, 0.1974], ["C", "8f", 0.1595, 0.1217, 0.1971], ["C", "8f", 0.1888, 0.0888, 0.8153], ["H", "4e", 0, 0.209, 0.25], ["H", "8f", 0.0614, 0.4854, 0.0975], ["H", "8f", 0.0701, 0.2731, 0.0848], ["H", "8f", 0.1896, 0.3783, 0.5002], ["H", "8f", 0.2847, 0.1482, 0.1565], ["H", "8f", 0.2815, 0.0265, 0.1545], ["B", "4e", 0, 0.7971, 0.25], ["N", "8f", 0.192, 0.157, 0.8198], ["F", "8f", 0.0687, 0.2425, 0.6519]], "relaxed_in": "r²SCAN+rVV10", "starting_structure": "a measured one from the Crystallography Open Database"}, "values": {"mean_charges_e": {"C": 0.1, "H": 0.08, "B": 2.43, "N": -1.54, "F": -0.86}, "charges_of_unlike_sites_e": {"C1": -0.02, "C2": -0.03, "C3": 0.02, "C4": -0.02, "C5": -0.05, "C6": 0.48, "C7": -0.04, "C8": -0.03, "C9": 0.41, "H1": 0.06, "H2": 0.07, "H3": 0.13, "H4": 0.1, "H5": 0.08, "H6": 0.05}, "mean_basin_volumes_Å3": {"C": 11.0, "H": 6.4, "B": 1.2, "N": 12.5, "F": 17.3}}, "ground_state": {"method": "r²SCAN+rVV10", "program": "our DFT code", "energy_above_hull_meV_per_atom": 201, "magnetic_order": "none"}, "notes_on_the_results": {"notes": ["The basins leave out 2% of the cell, where the density is under 0.001 electrons per bohr³.", "The remaining notes are on the crystal's structure and ground state.", "In our tests on crystals of molecules, so narrow a gap in r²SCAN+rVV10 was typically 25 to 40% narrower than HSE06's, which may itself be too narrow."]}, "run_times": {"this_property": ["Our DFT code, r²SCAN+rVV10 single point with Bader charges (62 atoms, 60 k-points): 35 s on 16 vCPUs (AMD EPYC)."]}}